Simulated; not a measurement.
{"formula": "Ca2NF", "space_group": "Fd-3m", "property": "point defect", "of": {"defect": "S on F's site"}, "method": {"name": "HSE06 supercell at one k-point, with the atoms held where r²SCAN left them after a search in PBEsol, and corrected for its size", "program": "VASP 6.6.1, with our DFT code for the band gap and the permittivities, and pydefect 0.10.1 for the correction", "known_error": "Only two deep acceptors' levels were checked, which were 0.06 and 0.13 eV deeper than measured; it binds localised holes less deeply than our study in r²SCAN, by up to 2 eV in the widest gaps."}, "notes": ["Charges from +1 to −1 were calculated, in a supercell of 64 atoms whose images lie 9.9 Å apart. There, at one mean-value k-point, away from Γ, VASP relaxed eight defect structures with PBEsol, and then, with r²SCAN, the best at each charge that the defect held. A relaxation stops, often at its first step in the second functional, once it is predicted to gain under 4 meV more in the first or 8 meV in the second, and that gain is counted. One that runs out of steps may have up to 50 meV left. The size correction (after Kumagai and Oba) uses a static permittivity of 17.0.", "Only the nearest neighbours are listed, so longer bonds may be left out.", "The remaining notes are on the crystal's structure and ground state.", "The gap in r²SCAN is typically 20 to 30% too narrow, by our tests."], "caution": "Some of these results are doubtful; see the notes after them.", "values": {"host_band_gap_eV": 3.0, "stable_charges": [0, -1], "further_charges_may_be_stable": true, "transition_levels": [{"charges": "0/-1", "above_valence_band_eV": null, "below_conduction_band_eV": null}]}, "structure": {"origin_choice": 2, "cell": {"a": 9.93}, "sites": [["Ca", "32e", 0.2396, 0.2396, 0.2396], ["N", "16c", 0, 0, 0], ["F", "16d", 0.5, 0.5, 0.5]], "relaxed_in": "r²SCAN", "starting_structure": "a calculated one from the Open Quantum Materials Database"}, "ground_state": {"method": "r²SCAN", "program": "our DFT code", "energy_above_hull_meV_per_atom": 0, "magnetic_order": "none"}, "notes_on_the_results": {"notes": ["VASP then ran HSE06 on two of the defect's structures and on the perfect cell, with the atoms held. Those are the states that were stable in r²SCAN or might become so, and the hybrid hasn't tested any other charge. The valence-band top is the perfect cell's highest level, moved by r²SCAN's step from its k-point to the true top, and the gap of 3.0 eV is HSE06's by our DFT code.", "As the Fermi level rises through the gap, the defect's charge goes from 0 to −1. (0/−1) isn't settled: at a charge of 0, the study in r²SCAN, with self-interaction taken out, traps its hole, and the hybrid binds it less than that study does, and by under 0.6 eV if at all, on a structure from that study. It isn't known whether the defect can turn positive.", "Counting from the valence-band top, the study from r²SCAN's energies, in the same gap, has (0/−1) at 0.78 eV. That study's energy at a charge of 0 isn't plain r²SCAN's, whose self-interaction tends to spread a carrier. The trapped hole's energy is taken from its orbital, as calculated in the same structure without that carrier.", "At a charge of −1, it has 6 Ca at 2.67 Å, where F had 6 Ca at 2.59 Å.", "With self-interaction taken out, the study in r²SCAN traps a hole 0.78 eV from the valence-band top, at a charge of 0. Methods can differ by half an eV or more on such a carrier, even on one structure.", "These further numbers aren't settled. A state at a charge of 0 isn't counted, since a carrier is bound less than in r²SCAN with its self-interaction taken out. If it is counted, then by HSE06's own states, at 0 and −1, (0/−1) lies 0.48 eV above the valence-band top.", "No starting structure put a second hole into the first one's distortion, so a state with two may lie lower than any here, which would deepen its level or add one.", "HSE06 often makes so wide a gap too narrow, by a few tenths of an eV or, in the widest, by over 2 eV, so levels may lie further from one edge or both than is given, and one just inside the true gap may be missed.", "Another form of this crystal is 4 meV per atom lower, so this one may be unstable to a distortion that this supercell can't hold."]}, "run_times": {"this_property": ["Our DFT code, r²SCAN single point (16 atoms, 4×4×4 k-mesh): 9 s on 4 vCPUs (AMD EPYC).", "Our DFT code, HSE06 single point (16 atoms, 4×4×4 k-mesh): 20 s on 16 vCPUs (AMD EPYC).", "Our DFT code, r²SCAN single point with band energies (16 atoms, 4×4×4 k-mesh, bands at 4 k-points): 9 s on 4 vCPUs (AMD EPYC).", "Our DFT code, r²SCAN DFPT Γ-point phonons, permittivity and Born charges with their ground state (16 atoms, 4×4×4 k-mesh, further k-points of its own for the field's response): 19 s on 16 vCPUs (AMD EPYC).", "pydefect, finite-size charge corrections, 14 runs: 2 to 5 s each on 4 vCPUs, summing to 35 s.", "Its runs, timed or not, include those on the perfect crystal, and the semilocal search for the defect's structures."]}}